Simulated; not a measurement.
{"formula": "SnGe3O8", "space_group": "Immm", "property": "core-level binding energy in X-ray photoemission", "of": {"line": "O 1s"}, "method": {"name": "HSE06 without the valence electrons' spin–orbit coupling, with a core electron taken out of one atom in a supercell of 48 atoms, and the valence electrons relaxed (ΔSCF)", "program": "dft", "known_error": "In our tests without moments, this calculation in HSE06 missed 25 measured lines of B to Ti by 0.45 eV on average, mostly on the low side."}, "notes": ["The hole leaves the supercell charged. The DFT code adds 0.65 eV for its periodic images, with the electrons' permittivity of 4.0 to 4.3 that it gives in r²SCAN.", "Counted from the valence band's top, an energy tells as much of that top as of the atom's charge, and a spectrum that is counted from the Fermi level would lie higher.", "The sites of O are numbered as the structure lists them, and a value without a site is the mean over its atoms.", "The energies are the calculation's own, with no measured line to set their scale. In the supercell, the DFT code's search for a lower state of the electrons was off. Satellites, vibrations and surfaces are left out.", "The remaining notes are on the crystal's structure and ground state.", "The gap of an oxide of Zn, Cd, In or tetravalent Sn in r²SCAN is often half the real one."], "values": {"binding_energy_from_the_valence_band_top_eV": 527.5, "binding_energy_from_the_valence_band_top_by_site_eV": {"O1": 527.39, "O2": 527.44, "O3": 527.59}, "counted_from": "the valence band's top"}, "structure": {"cell": {"a": 5.914, "b": 6.322, "c": 6.424}, "sites": [["Sn", "2a", 0, 0, 0], ["Ge", "2b", 0, 0.5, 0.5], ["Ge", "4f", 0.2527, 0.5, 0], ["O", "4i", 0, 0, 0.3144], ["O", "4j", 0.5, 0, 0.3107], ["O", "8n", 0.2667, 0.1998, 0]], "relaxed_in": "r²SCAN", "starting_structure": "an ordered model of a disordered alloy, made by putting other elements into a structure from the Materials Project or the Crystallography Open Database and relaxing it with the learned potential PET-OMat"}, "ground_state": {"method": "r²SCAN", "program": "dft", "energy_above_hull_meV_per_atom": 42, "magnetic_order": "none"}, "notes_on_the_results": {"notes": ["The same calculation in plain r²SCAN gives a mean of 529.07 eV. Part of that difference is the core's own, and alike in all of the element's crystals."]}, "run_times": {"this_property": ["HSE06 single point (12 atoms, 32 k-points): 15 s on 16 vCPUs (AMD EPYC).", "r²SCAN DFPT permittivity and Born charges with their ground state (12 atoms, 192 k-points, further k-points of its own for the field's response): 22 s on 16 vCPUs (AMD EPYC).", "pydefect, image-charge correction: 1 s on 4 vCPUs (Intel Xeon).", "HSE06 ΔSCF core-level binding energy from a ground state and a spin-polarised core-hole run, 3 runs (48 atoms, 2×2×2 k-mesh): 5.2 to 7.0 min each on 16 vCPUs (AMD EPYC), summing to 18 min.", "r²SCAN single point (12 atoms, 32 k-points): 6 s on 4 vCPUs (AMD EPYC).", "r²SCAN ΔSCF core-level binding energy from a ground state and a spin-polarised core-hole run, 3 runs (48 atoms, 2×2×2 k-mesh): 17 to 25 s each on 16 vCPUs (AMD EPYC), summing to 63 s.", "Together these used 5.2 vCPU-hours."]}}